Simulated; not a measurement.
{"formula": "Pd4Pt4Sb", "space_group": "I4/mmm", "property": "Bader charges", "method": {"name": "r²SCAN, with Bader's analysis of the density", "program": "our DFT code", "known_error": "In our tests on over 100 crystals, our DFT code's and VASP's mean charges of an element differed by 0.01 e in the median, and by about 0.3 e at most, in perchlorates, where our DFT code's match a calculation with all the electrons."}, "notes": ["A Bader charge is not an oxidation state: in a salt it's usually smaller, and in an alloy it also counts how the atoms share the space.", "Our own script averages the atoms' charges, and gives any maximum of the density on a bond between two like atoms of a non-metal or metalloid to those atoms.", "Electrons between the atoms, as in an electride, count as an atom's unless the density has a maximum there.", "The values leave out spin–orbit coupling."], "values": {"mean_charges_e": {"Pd": -0.01, "Pt": -0.21, "Sb": 0.91}, "mean_basin_volumes_Å3": {"Pd": 14.5, "Pt": 16.6, "Sb": 15.3}}, "structure": {"cell": {"a": 8.358, "c": 4.001}, "sites": [["Pd", "8h", 0.3339, 0.3339, 0], ["Pt", "8i", 0.334, 0, 0], ["Sb", "2a", 0, 0, 0]], "relaxed_in": "r²SCAN", "starting_structure": "a calculated one from the Alexandria database"}, "ground_state": {"method": "r²SCAN", "program": "our DFT code", "energy_above_hull_meV_per_atom": 6, "magnetic_order": "none"}, "run_times": {"this_property": ["Our DFT code, r²SCAN single point with Bader charges (9 atoms, 648 k-points): 26 s on 4 vCPUs (AMD EPYC)."]}}